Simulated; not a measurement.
{"material": "Hf0.5Zr0.5O2 with Al on 6.25% of the cation sites and Cl on 3.12% of the anion sites, stress-free", "series": ["Hf0.5Zr0.5O2 with 2 Al on cation sites and 2 X on anion sites, in a cell of 32 formula units, stress-free: the element X changes", "Hf0.5Zr0.5O2 with n Al on cation sites and n Cl on anion sites, in a cell of 32 formula units, stress-free: the number n changes", "Fluorite oxides with 2 Al on cation sites and 2 Cl on anion sites, in a cell of 32 formula units, stress-free: the host changes", "Hf0.5Zr0.5O2 with 2 X on cation sites and 2 Cl on anion sites, in a cell of 32 formula units, stress-free: the element X changes"], "method": "Plane-wave PAW DFT in our DFT code, with static nuclei, in a neutral periodic cell of 32 formula units, Hf15Zr15Al2O62Cl2. Structures were searched with the learned potential PET-MAD, which also proposed the steps, and relaxed on r²SCAN+rVV10's forces at the k-point (¼, ¼, ¼). Values in r²SCAN, PBEsol and LDA are each relaxed again in that functional, on its own lattice, and HSE06's are single points on the r²SCAN+rVV10 structures. Energies, gaps and charges are taken on four k-points that include Γ, after a search for lower electronic states, which also tries spin in the main method, and in the others if the gap is narrow. A gap is between the last filled and the first empty level there, a defect's included. The smooth cutoff is centred at 570 eV, or 510 eV in HSE06. The cell's edges are free and its angles held, but for the monoclinic phase's own. The polar phase's long axis is a, its polar and spacer layers alternate along b, and its polar axis is c. Space groups are those of the pure oxides. Each phase was tested for a plateau by relaxing its atoms further, towards 0.001 eV/Å, and then its cell if they moved, and any fall of over 0.5 meV per formula unit was kept. The cations are in one fixed quasi-random arrangement. Coordinations are Hoppe's effective ones, with their weighted bond lengths. PET-MAD tried each compensating vacancy or guest anion on each site in turn, separately in each stress-free phase. The search for the tetragonal phase leans against forms in which Hf and Zr lose their eighth bond, and of two searches for a sevenfold phase, one that keeps it whole is preferred to one that half collapses. Two cells' levels are lined up by the mean electrostatic potential at their O atoms. There is no vibrational, surface or interface energy.", "known_errors": ["The checks against measurements give mean differences, for r²SCAN+rVV10 unless another method is named. Our marks were set beforehand. A value's is in brackets, and changes between compositions or stresses have to be within 50% of their size, with 80% going the right way.", "The polar phase's lattice constants, against measured ones of HfO2 with Ce, Y or Zr and of ZrO2: 0.6% off on 16 values (mark 1%). This met our marks.", "The HSE06 gap, against a film of Hf0.5Zr0.5O2: 6% too high on 1 value (mark 10%). This met our marks.", "The tetragonal phase's energy over the monoclinic's at 0 K, against the heats of that change in hot HfO2 and ZrO2: 28% too high on 2 values (mark 30%); the change is 98% off. This missed our marks.", "Whether the dopants with which one lab found a high remanent polarisation (Y, La, Sr, Ba, Nd, Sm and Er) favour polar over monoclinic HfO2, at 6.25%, more than those with a low one (Al, Ga, In, Mg, Co and Ni): 42 of 42 pairs go the right way. This met our marks. The order within either group wasn't tested.", "Which way HfO2's phases move with more Y, Sr, Ba, Mg or Ce, against experiment: 5 of 6 go the right way. This met our marks. The wrong one is Mg's.", "Other dopants weren't checked, nor the effects of vacancies or strain.", "VASP's r²SCAN+rVV10 differs by 6% on 23 energies (of 36 meV per formula unit on average).", "In undoped crystals, on 33 energies (of 47 meV per formula unit on average), the differences from the RPA are 6% for r²SCAN+rVV10, 33% for r²SCAN, 13% for PBEsol, 35% for LDA and 50% for HSE06.", "A doped cell's stress-free phases are searched twice, the second time harder. So a lower form may remain.", "Another quasi-random arrangement of the dopants changed 84 energies between phases by 24% on average, and 28 meV per formula unit at most."], "doubts": ["Some of these results are doubtful; see the notes after them."], "energy_over_the_polar_phase_meV_per_formula_unit": {"monoclinic (P2₁/c)": {"r²SCAN+rVV10": -35.2, "r²SCAN": -49.6, "PBEsol": -51.4, "LDA": -42.4, "HSE06": -60.6, "methods_agree_on_the_sign": "yes"}, "antipolar orthorhombic (Pbca)": {"r²SCAN+rVV10": 4.6, "r²SCAN": 12.5, "PBEsol": 7.6, "LDA": 2.8, "HSE06": 18.3, "methods_agree_on_the_sign": "yes"}, "tetragonal (P4₂/nmc)": {"r²SCAN+rVV10": 28.2, "r²SCAN": 28.5, "PBEsol": 27.8, "LDA": 20.5, "HSE06": 27.6, "methods_agree_on_the_sign": "yes"}, "non-polar orthorhombic (Pbcn)": {"r²SCAN+rVV10": 38.8, "r²SCAN": 8.9, "PBEsol": 39.4, "HSE06": -6.0, "methods_agree_on_the_sign": "no among these, but there is no value in LDA"}}, "lowest_of_these": {"r²SCAN+rVV10": "monoclinic", "r²SCAN": "monoclinic", "PBEsol": "monoclinic", "LDA": "monoclinic", "HSE06": "monoclinic"}, "r²SCAN+rVV10_over_the_polar_phase_in_two_other_quasi_random_arrangements_searched_once_meV_per_formula_unit": [{"monoclinic": -38.2, "antipolar": 4.5, "tetragonal": 10.8, "Pbcn": 30.0}, {"monoclinic": -48.3, "antipolar": 11.9, "tetragonal": 16.3, "Pbcn": 42.5}], "changes": {"from": "Hf0.5Zr0.5O2, stress-free", "the monoclinic (P2₁/c) phase's energy over the polar phase's, in meV per formula unit": {"r²SCAN+rVV10": 3.7, "r²SCAN": 6.1, "PBEsol": 5.0, "LDA": 1.8, "HSE06": 5.0, "methods_agree_on_the_sign": "too close to tell"}, "the antipolar orthorhombic (Pbca) phase's energy over the polar phase's, in meV per formula unit": {"r²SCAN+rVV10": 21.4, "r²SCAN": 25.5, "PBEsol": 21.6, "LDA": 18.7, "HSE06": 28.8, "methods_agree_on_the_sign": "yes"}, "the tetragonal (P4₂/nmc) phase's energy over the polar phase's, in meV per formula unit": {"r²SCAN+rVV10": -25.7, "r²SCAN": -27.9, "PBEsol": -22.7, "LDA": -18.7, "HSE06": -26.6, "methods_agree_on_the_sign": "yes"}, "the non-polar orthorhombic (Pbcn) phase's energy over the polar phase's, in meV per formula unit": {"r²SCAN+rVV10": -49.5, "r²SCAN": -37.6, "PBEsol": -46.1, "HSE06": -25.5, "methods_agree_on_the_sign": "yes among these, but there is no value in LDA"}, "the polar phase's gap, in eV": {"r²SCAN+rVV10": -0.14, "r²SCAN": -0.12, "PBEsol": -0.12, "LDA": -0.14, "HSE06": -0.17, "methods_agree_on_the_sign": "yes"}, "the polar phase's last filled and first empty levels, in eV": {"HSE06": [0.1, -0.07]}}, "phases": {"polar orthorhombic (Pca2₁)": {"search": "PET-MAD relaxed 203 starts, of which 153 kept this phase, and r²SCAN+rVV10 refined 8.", "r²SCAN+rVV10": {"a_b_c_A": [5.308, 5.041, 5.079], "volume_per_cation_site_A3": 33.98, "by_element": {"Al": {"coordination": 5.3, "bond_A": 1.926, "bader_charge_e": 2.58}, "Hf": {"coordination": 6.5, "bond_A": 2.125, "bader_charge_e": 2.73}, "Zr": {"coordination": 6.4, "bond_A": 2.138, "bader_charge_e": 2.68}, "O": {"coordination": 3.2, "bond_A": 2.115, "bader_charge_e": -1.37}, "Cl": {"coordination": 2.7, "bond_A": 2.395, "bader_charge_e": -0.77}}, "mean_anion_shifts_from_fluorite_A": {"tetragonal_along_a": 0.39, "polar_along_c": 0.238, "antipolar_along_c": 0.279}, "rms_shift_from_the_pure_phase_A": 0.17}, "r²SCAN": {"a_b_c_A": [5.334, 5.052, 5.095]}, "PBEsol": {"a_b_c_A": [5.297, 5.038, 5.072]}, "LDA": {"a_b_c_A": [5.241, 5.0, 5.028]}, "gap_eV": {"r²SCAN+rVV10": 4.44, "r²SCAN": 4.46, "PBEsol": 3.91, "LDA": 3.91, "HSE06": 5.55}, "lowest_sites_found": [{"what": "Cl", "bonded_sites": ["Al", "Hf", "Zr"], "nearest_dopant_A": 2.0}, {"what": "Cl", "bonded_sites": ["Al", "Hf", "Zr"], "nearest_dopant_A": 2.0}]}, "monoclinic (P2₁/c)": {"search": "PET-MAD relaxed 171 starts, of which 170 kept this phase, and r²SCAN+rVV10 refined 6.", "r²SCAN+rVV10": {"a_b_c_A": [5.365, 5.136, 5.152], "angles_deg": [90.0, 90.0, 98.9], "volume_per_cation_site_A3": 35.07, "by_element": {"Al": {"coordination": 5.1, "bond_A": 1.914, "bader_charge_e": 2.59}, "Hf": {"coordination": 6.5, "bond_A": 2.122, "bader_charge_e": 2.72}, "Zr": {"coordination": 6.4, "bond_A": 2.136, "bader_charge_e": 2.68}, "O": {"coordination": 3.3, "bond_A": 2.115, "bader_charge_e": -1.36}, "Cl": {"coordination": 2.8, "bond_A": 2.392, "bader_charge_e": -0.76}}}, "r²SCAN": {"a_b_c_A": [5.38, 5.149, 5.163], "angles_deg": [90.0, 90.0, 98.9]}, "PBEsol": {"a_b_c_A": [5.325, 5.124, 5.177], "angles_deg": [90.0, 90.0, 99.2]}, "LDA": {"a_b_c_A": [5.26, 5.078, 5.15], "angles_deg": [90.0, 90.0, 99.1]}, "gap_eV": {"r²SCAN+rVV10": 4.28, "r²SCAN": 4.3, "PBEsol": 3.64, "LDA": 3.61, "HSE06": 5.38}, "last_filled_and_first_empty_levels'_shifts_from_the_polar_phase_eV": {"HSE06": [-0.02, -0.18]}, "lowest_sites_found": [{"what": "Cl", "bonded_sites": ["Al", "Hf", "Zr"], "nearest_dopant_A": 2.0}, {"what": "Cl", "bonded_sites": ["Al", "Hf", "Zr"], "nearest_dopant_A": 2.0}]}, "antipolar orthorhombic (Pbca)": {"search": "PET-MAD relaxed 187 starts, of which 186 kept this phase, and r²SCAN+rVV10 refined 14.", "r²SCAN+rVV10": {"a_b_c_A": [5.264, 5.008, 5.082], "volume_per_cation_site_A3": 33.49, "by_element": {"Al": {"coordination": 4.2, "bond_A": 1.857, "bader_charge_e": 2.58}, "Hf": {"coordination": 6.6, "bond_A": 2.132, "bader_charge_e": 2.72}, "Zr": {"coordination": 6.6, "bond_A": 2.148, "bader_charge_e": 2.68}, "O": {"coordination": 3.3, "bond_A": 2.116, "bader_charge_e": -1.36}, "Cl": {"coordination": 2.6, "bond_A": 2.453, "bader_charge_e": -0.79}}}, "r²SCAN": {"a_b_c_A": [5.274, 5.024, 5.1]}, "PBEsol": {"a_b_c_A": [5.257, 5.003, 5.076]}, "LDA": {"a_b_c_A": [5.217, 4.962, 5.027]}, "gap_eV": {"r²SCAN+rVV10": 4.27, "r²SCAN": 4.25, "PBEsol": 3.75, "LDA": 3.76, "HSE06": 5.37}, "last_filled_and_first_empty_levels'_shifts_from_the_polar_phase_eV": {"HSE06": [0.11, -0.07]}, "lowest_sites_found": [{"what": "Cl", "bonded_sites": ["Al", "Hf", "Zr"], "nearest_dopant_A": 2.0}, {"what": "Cl", "bonded_sites": ["Al", "Hf", "Hf"], "nearest_dopant_A": 2.0}]}, "tetragonal (P4₂/nmc)": {"search": "PET-MAD relaxed 187 starts, of which 174 kept this phase, and r²SCAN+rVV10 refined 18.", "r²SCAN+rVV10": {"a_b_c_A": [5.244, 5.087, 5.091], "volume_per_cation_site_A3": 33.95, "by_element": {"Al": {"coordination": 4.0, "bond_A": 1.803, "bader_charge_e": 2.57}, "Hf": {"coordination": 6.2, "bond_A": 2.126, "bader_charge_e": 2.73}, "Zr": {"coordination": 6.4, "bond_A": 2.142, "bader_charge_e": 2.69}, "O": {"coordination": 3.0, "bond_A": 2.102, "bader_charge_e": -1.37}, "Cl": {"coordination": 3.4, "bond_A": 2.522, "bader_charge_e": -0.76}}, "rms_shift_from_the_pure_phase_A": 0.23, "share_of_Hf_and_Zr_with_eight_bonds_of_those_that_vacancies_allow": 0.8}, "r²SCAN": {"a_b_c_A": [5.279, 5.101, 5.102]}, "PBEsol": {"a_b_c_A": [5.229, 5.082, 5.086]}, "LDA": {"a_b_c_A": [5.158, 5.039, 5.046]}, "gap_eV": {"r²SCAN+rVV10": 4.62, "r²SCAN": 4.64, "PBEsol": 4.08, "LDA": 4.02, "HSE06": 5.74}, "last_filled_and_first_empty_levels'_shifts_from_the_polar_phase_eV": {"HSE06": [-0.04, 0.15]}, "lowest_sites_found": [{"what": "Cl", "bonded_sites": ["Al", "Hf", "Hf", "Zr"], "nearest_dopant_A": 2.1}, {"what": "Cl", "bonded_sites": ["Al", "Hf", "Zr", "Zr"], "nearest_dopant_A": 2.1}]}, "non-polar orthorhombic (Pbcn)": {"search": "PET-MAD relaxed 171 starts, of which 171 kept this phase, and r²SCAN+rVV10 refined 10.", "r²SCAN+rVV10": {"a_b_c_A": [5.596, 4.997, 5.161], "volume_per_cation_site_A3": 36.08, "by_element": {"Al": {"coordination": 5.1, "bond_A": 1.909, "bader_charge_e": 2.59}, "Hf": {"coordination": 5.7, "bond_A": 2.082, "bader_charge_e": 2.73}, "Zr": {"coordination": 5.6, "bond_A": 2.096, "bader_charge_e": 2.69}, "O": {"coordination": 2.9, "bond_A": 2.074, "bader_charge_e": -1.37}, "Cl": {"coordination": 3.0, "bond_A": 2.469, "bader_charge_e": -0.77}}}, "r²SCAN": {"a_b_c_A": [5.692, 4.97, 5.203]}, "PBEsol": {"a_b_c_A": [5.62, 4.983, 5.163]}, "gap_eV": {"r²SCAN+rVV10": 4.86, "r²SCAN": 4.87, "PBEsol": 4.37, "HSE06": 5.99}, "last_filled_and_first_empty_levels'_shifts_from_the_polar_phase_eV": {"HSE06": [-0.31, 0.13]}, "lowest_sites_found": [{"what": "Cl", "bonded_sites": ["Al", "Hf", "Zr"], "nearest_dopant_A": 2.0}, {"what": "Cl", "bonded_sites": ["Al", "Hf", "Zr"], "nearest_dopant_A": 2.0}]}}, "r²SCAN+rVV10_structure_of_the_polar_phase": {"cell_A": [[10.615, 0.0, 0.0], [0.0, 10.083, 0.0], [0.0, 0.0, 10.159]], "fractional_positions": {"Al": "0.0559 0.0304 0.0319; 0.1931 0.5329 0.2798", "Hf": "0.0178 0.0114 0.4956; 0.9806 0.2391 0.7517; 0.0103 0.5013 0.5010; 0.9830 0.7506 0.2472; 0.2653 0.2456 0.4988; 0.2626 0.7405 0.4939; 0.5019 0.2369 0.2548; 0.4847 0.2381 0.7458; 0.5144 0.5056 0.9969; 0.5169 0.5027 0.5016; 0.4812 0.7401 0.2492; 0.7312 0.0074 0.7491; 0.7686 0.2433 0.9985; 0.7693 0.2379 0.4984; 0.7516 0.7346 0.0029", "Zr": "0.9889 0.2456 0.2449; 0.0188 0.5125 0.0041; 0.9867 0.7339 0.7331; 0.2417 0.0102 0.2531; 0.2286 0.0021 0.7513; 0.2641 0.2385 0.9798; 0.2328 0.5068 0.7455; 0.2673 0.7431 0.0004; 0.5132 0.0051 0.0000; 0.5139 0.0060 0.4995; 0.4809 0.7398 0.7448; 0.7406 0.0044 0.2473; 0.7369 0.5044 0.2515; 0.7353 0.5063 0.7498; 0.7619 0.7427 0.4977", "O": "0.1499 0.1506 0.1271; 0.1184 0.1497 0.3770; 0.1349 0.1445 0.6279; 0.1032 0.1407 0.8826; 0.0637 0.4236 0.1910; 0.1801 0.4163 0.4315; 0.0628 0.4085 0.6775; 0.1801 0.4083 0.9224; 0.1433 0.6478 0.1352; 0.0996 0.6468 0.3799; 0.1338 0.6419 0.6219; 0.1117 0.6491 0.8756; 0.0693 0.9193 0.1820; 0.1831 0.9106 0.4263; 0.0670 0.9049 0.6696; 0.1881 0.9223 0.9426; 0.3955 0.1257 0.1207; 0.3697 0.1108 0.3721; 0.3843 0.1073 0.6203; 0.3614 0.1077 0.8657; 0.4342 0.3396 0.4294; 0.3161 0.3404 0.6760; 0.4302 0.3433 0.9186; 0.4060 0.6324 0.1026; 0.3392 0.6157 0.3512; 0.3833 0.6063 0.6114; 0.3613 0.6062 0.8653; 0.3245 0.8536 0.1729; 0.4288 0.8403 0.4279; 0.3134 0.8389 0.6749; 0.4295 0.8465 0.9159; 0.6470 0.1400 0.1260; 0.6207 0.1406 0.3767; 0.6362 0.1435 0.6249; 0.6043 0.1400 0.8757; 0.5722 0.4017 0.1711; 0.6804 0.4026 0.4252; 0.5666 0.4078 0.6765; 0.6832 0.4087 0.9253; 0.6400 0.6370 0.1285; 0.6049 0.6377 0.3752; 0.6353 0.6408 0.6249; 0.6092 0.6423 0.8766; 0.5694 0.9057 0.1752; 0.6802 0.9066 0.4228; 0.5664 0.9069 0.6733; 0.6792 0.9046 0.9242; 0.9088 0.1137 0.1045; 0.8690 0.1075 0.3663; 0.8869 0.1054 0.6171; 0.8423 0.1324 0.8541; 0.8211 0.3411 0.1760; 0.9286 0.3407 0.4247; 0.8182 0.3443 0.6694; 0.9319 0.3527 0.9253; 0.8875 0.6134 0.1207; 0.8593 0.6100 0.3726; 0.8829 0.6038 0.6198; 0.8603 0.6221 0.8710; 0.8154 0.8390 0.1764; 0.9301 0.8467 0.4238; 0.8174 0.8415 0.6735", "Cl": "0.3143 0.3799 0.1801; 0.9373 0.8790 0.9298"}}, "notes_on_the_results": {"doubts": ["In LDA, the Pbcn phase relaxed to a structure nearer to the polar phase. It ended 0.15 Å rms from the pure polar phase, with 0 atoms over 0.7 Å from its sites, and 11% of the way to the Pbcn phase."]}, "run_times": ["one phase's search with PET-MAD, and its r²SCAN+rVV10 relaxations in our DFT code, 20 runs (96 atoms): 823 to 7,665 s each on 4 vCPUs (AMD EPYC).", "tighter r²SCAN+rVV10 relaxations of the phases in our DFT code, 15 runs (96 atoms): 60 to 123 s each on 8 vCPUs (AMD EPYC 9755).", "r²SCAN+rVV10 single points in our DFT code, with a search for lower electronic states and Bader charges (96 atoms): 2,292 s on 8 vCPUs (AMD EPYC 9755).", "the phases, bands and saddle relaxed again in r²SCAN, in our DFT code, with steps from PET-MAD (96 atoms): 1,643 s on 8 vCPUs (AMD EPYC 9755).", "tighter r²SCAN relaxations of the phases in our DFT code (96 atoms): 507 s on 8 vCPUs (AMD EPYC 9755).", "r²SCAN single points in our DFT code, with a search for lower electronic states (96 atoms): 834 s on 8 vCPUs (AMD EPYC 9755).", "the phases, bands and saddle relaxed again in PBEsol, in our DFT code, with steps from PET-MAD (96 atoms): 1,197 s on 8 vCPUs (AMD EPYC 9755).", "tighter PBEsol relaxations of the phases in our DFT code (96 atoms): 371 s on 8 vCPUs (AMD EPYC 9755).", "PBEsol single points in our DFT code, with a search for lower electronic states (96 atoms): 217 s on 8 vCPUs (AMD EPYC 9755).", "the phases, bands and saddle relaxed again in LDA, in our DFT code, with steps from PET-MAD (96 atoms): 960 s on 8 vCPUs (AMD EPYC 9755).", "tighter LDA relaxations of the phases in our DFT code (96 atoms): 204 s on 8 vCPUs (AMD EPYC 9755).", "LDA single points in our DFT code, with a search for lower electronic states (96 atoms): 136 s on 8 vCPUs (AMD EPYC 9755).", "HSE06 single points in our DFT code, with a search for lower electronic states, 2 runs (96 atoms): 15 to 77 s each on one H100.", "r²SCAN+rVV10 single points in our DFT code, with a search for lower electronic states, 2 runs (96 atoms): 308 to 317 s each on 8 vCPUs (AMD EPYC 9755)."]}